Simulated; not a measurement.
{"formula": "Sr4Fe4O11", "space_group": "Cmmm", "property": "orbital make-up of the electronic states", "method": {"name": "r²SCAN+U (U = 2.5 eV on Fe), with Löwdin's projections of the states", "program": "our DFT code", "known_error": "In our tests on eleven compounds of Cr to Ni, VASP's U, which acts on other orbitals than our DFT code's, gave the d states 1 to 9 points more of the valence edge, in one made the lowest empty state another band's, and moved the d states' centre up by up to 0.4 eV and the anion's p down by up to 0.6 in the five where those were compared, while another choice of orbitals often changes a share by 10 to 60% of itself."}, "notes": ["Our DFT code projects the states on free atoms' orbitals, made orthogonal by Löwdin's method, and our own script averages over energy, so counts and shares are approximate.", "A shell's centre is the mean energy of the middle 80% of its filled states, over all its element's atoms, and its marks are the means around their 10% and 90% points. Its count includes its share of the bonds, so a formally empty shell has one too.", "What a shell has below the lowest energy that is counted, as in the 2s bands of N, O and F, is left out, so its count can be short.", "Energies are from the valence-band top, and states are counted down to −12 eV. A shell may have gaps between its marks, so its centre is a mean and needn't be a level. Weight in a distant band can pull a mark far out, and the centre too.", "The U lowers the filled states of the shell that it acts on and raises the empty ones, so these figures depend on its size.", "The shares of the highest filled and the lowest empty state are means over any states that are degenerate with them. Those within 0.3 eV can differ, since a flatter band nearby can outweigh that state.", "The rest of the states lies in shells that aren't named, such as most elements' outer s, or in no orbital, as between the atoms. Most metals' empty p shells aren't projected on, so their neighbours' counts and shares take in part of that weight.", "The empty d shell of Sr is projected on for the shares, and not for the counts.", "The d shell of Sr is wide enough to take in part of the neighbours' states, so its weight in the filled states can be too high.", "The remaining notes are on the crystal's structure and ground state.", "In our tests on oxides, the gap in r²SCAN with a U missed measured ones by 0.5 eV on average, and was about as often too wide as too narrow.", "r²SCAN+U can choose the wrong magnetic order, or give one to a crystal that really has none."], "caution": "The crystal's structure or ground state is in some doubt; see the notes after the results.", "structure": {"cell": {"a": 7.689, "b": 10.996, "c": 5.48}, "sites": [["Sr", "2a", 0, 0, 0], ["Sr", "2b", 0.5, 0, 0], ["Sr", "4j", 0, 0.2589, 0.5], ["Fe", "4e", 0.25, 0.25, 0], ["Fe", "4h", 0.2529, 0, 0.5], ["O", "2c", 0.5, 0, 0.5], ["O", "4i", 0, 0.271, 0], ["O", "16r", 0.2237, 0.1196, 0.2628]], "relaxed_in": "r²SCAN+U (U = 2.5 eV on Fe)", "starting_structure": "a measured one from the Crystallography Open Database"}, "values": {"filled_shells": {"Fe 3d": {"electrons_per_atom": 5.7, "centre_eV": -5.74, "lower_mark_eV": -7.1, "upper_mark_eV": -1.9}, "O 2p": {"electrons_per_atom": 5.2, "centre_eV": -2.53, "lower_mark_eV": -5.4, "upper_mark_eV": -0.9}}, "shares_within_0.3_eV_of_the_valence_band_top_percent": {"O 2p": 82, "Fe 3d": 13, "Sr 4d": 1, "the rest": 3}, "shares_within_0.3_eV_of_the_conduction_band_bottom_percent": {"O 2p": 58, "Fe 3d": 34, "Sr 4d": 1, "the rest": 7}, "shares_of_the_highest_filled_state_percent": {"O 2p": 76, "Fe 3d": 20, "Sr 4d": 1, "the rest": 3}, "shares_of_the_lowest_empty_state_percent": {"O 2p": 45, "Fe 3d": 43, "Sr 4d": 1, "the rest": 11}}, "ground_state": {"method": "r²SCAN+U", "program": "our DFT code", "energy_above_hull_meV_per_atom": 0, "magnetic_order": "antiferromagnetic"}, "notes_on_the_results": {"notes": ["The remaining notes are on the crystal's structure and ground state.", "The electrons with a U may settle in several states, and this is the lowest that a search found in this cell."]}, "run_times": {"this_property": ["Our DFT code, r²SCAN+U single point with density of states, 2 runs (38 atoms, 72 k-points, 400-point k-mesh for the density of states, spin-polarised): 4.6 to 5.7 min each on 16 vCPUs (AMD EPYC).", "Of these, the runs added for the analysis of the shells used 73 vCPU-minutes.", "Of these, the runs added for the analysis of the band edges used 90 vCPU-minutes."]}}